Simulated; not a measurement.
{"formula": "SnS2", "space_group": "P-3m1", "property": "the optical frequencies, with the atoms that move in each", "method": {"name": "lattice dynamics at Γ, starting from the crystal as relaxed in AM05", "program": "VASP 6.6.1", "run_in": "AM05", "as_run": ["VASP calculated the vibrations at Γ from displacements in AM05, for the relaxed crystal."], "in_general": "The harmonic frequencies at the zone centre of the primitive cell are calculated in the ground state's own method and magnetic order, for a metal or an insulator. They leave out the longitudinal shift, anharmonicity and the rest of the zone, so they can't show that a crystal is stable. Against 15 or more crystals' measurements, r²SCAN's and HSE06's highest frequency was typically 2 or 3% off, more if soft. Our DFT code gives the force constants, or VASP the forces on displaced atoms, from which our own scripts take them. The scripts impose the crystal's symmetry and the acoustic sum rule, and find the modes."}, "notes": ["VASP calculated the vibrations at Γ from displacements in AM05, for the relaxed crystal."], "caution": "Some of these results are doubtful; see the notes after them.", "values": {"lowest_optical_vibration_at_Γ_in_cm⁻¹": 193, "highest_vibration_at_Γ_without_the_longitudinal_shift_in_cm⁻¹": 350}, "structure": {"cell": {"a": 3.653, "c": 10.131}, "sites": [["Sn", "1a", 0, 0, 0], ["S", "2d", "1/3", "2/3", 0.1449]], "relaxed_in": "AM05", "starting_structure": "a measured one from the Crystallography Open Database"}, "notes_on_the_results": {"notes": ["Optical vibrations at Γ in cm⁻¹, each with the element that has the largest share of its kinetic energy: 193 (×2, 100% S), 203 (×2, 65% S), 305 (100% S), 350 (65% S). In a polar crystal these are the transverse frequencies.", "Each element's frequency in cm⁻¹, if one of its atoms moved in every primitive cell, all in step, with the other atoms held, as a root mean square over sites and directions: Sn 155 and S 224. That leaves out the forces between an atom and its own copies, the nearest 3.7 Å away, so an atom that moved alone could be far faster. The root mean square of all the frequencies at Γ, with the three acoustic ones as zero, is 203 cm⁻¹."], "on_the_method": {"caveats": ["Its layers, chains or molecules are all but unbound in this functional, so its volume probably depends on where the relaxation stopped."]}}, "run_times": {"this_calculation": ["VASP, AM05 forces in one displaced cell for Γ phonons, 3 runs (3 atoms, 144 k-points): 8.3 to 9.5 min each on 16 vCPUs, summing to 27 min."]}}